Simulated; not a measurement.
{"formula": "CaSn3Se4", "space_group": "Pm", "property": "orbital make-up of the electronic states", "method": {"name": "r²SCAN+rVV10, with Löwdin's projections of the states", "program": "our DFT code", "known_error": "In our tests on 61 crystals, our DFT code and VASP agreed within 0.05 eV on a centre and 1 point on a share nine times in ten, but another choice of orbitals often changes a share by 10 to 60% of itself, and typically moves a centre by 0.1 eV, or by 0.3 for an early metal's d and 0.7 for a metal's p."}, "notes": ["Our DFT code projects the states on free atoms' orbitals, made orthogonal by Löwdin's method, and our own script averages over energy, so counts and shares are approximate.", "A shell's centre is the mean energy of the middle 80% of its filled states, over all its element's atoms, and its marks are the means around their 10% and 90% points. Its count includes its share of the bonds, so a formally empty shell has one too.", "Energies are from the valence-band top, and states are counted down to −17 eV. A shell may have gaps between its marks, so its centre is a mean and needn't be a level. Weight in a distant band can pull a mark far out, and the centre too.", "The shares of the highest filled and the lowest empty state are means over any states that are degenerate with them. Those within 0.3 eV can differ, since a flatter band nearby can outweigh that state.", "The rest of the states lies in shells that aren't named, such as most elements' outer s, or in no orbital, as between the atoms. Most metals' empty p shells aren't projected on, so their neighbours' counts and shares take in part of that weight.", "The empty d shell of Ca is projected on for the shares, and not for the counts.", "The d shell of Ca is wide enough to take in part of the neighbours' states, so its weight in the filled states can be too high.", "These states are calculated without spin–orbit coupling, which would split Se 4p and Sn 5p."], "caution": "The crystal's structure or ground state is in some doubt; see the notes after the results.", "values": {"filled_shells": {"Sn 5s": {"electrons_per_atom": 1.8, "centre_eV": -6.23, "lower_mark_eV": -9.4, "upper_mark_eV": -1.2}, "Sn 5p": {"electrons_per_atom": 1.8, "centre_eV": null, "lower_mark_eV": null, "upper_mark_eV": -1.4}, "Se 4p": {"electrons_per_atom": 4.7, "centre_eV": -3.24, "lower_mark_eV": -6.1, "upper_mark_eV": -1.5}}, "shares_within_0.3_eV_of_the_valence_band_top_percent": {"Se 4p": 47, "Sn 5s": 28, "Sn 5p": 19, "Ca 3d": 1, "the rest": 5}, "shares_within_0.3_eV_of_the_conduction_band_bottom_percent": {"Sn 5p": 62, "Se 4p": 14, "Sn 5s": 8, "Ca 3d": 2, "the rest": 15}, "shares_of_the_highest_filled_state_percent": {"Se 4p": 53, "Sn 5s": 34, "Sn 5p": 8, "Ca 3d": 1, "the rest": 4}, "shares_of_the_lowest_empty_state_percent": {"Sn 5p": 66, "Se 4p": 8, "Sn 5s": 4, "Ca 3d": 2, "the rest": 19}}, "structure": {"cell": {"a": 4.314, "b": 4.197, "c": 11.948, "beta": 96.36}, "sites": [["Ca", "1a", 0, 0, 0], ["Sn", "1a", 0.1027, 0, 0.5094], ["Sn", "1b", 0.4648, 0.5, 0.7503], ["Sn", "1b", 0.5771, 0.5, 0.2527], ["Se", "1a", 0.1198, 0, 0.2547], ["Se", "1a", 0.8923, 0, 0.7557], ["Se", "1b", 0.4962, 0.5, 0.9849], ["Se", "1b", 0.6787, 0.5, 0.4835]], "relaxed_in": "r²SCAN+rVV10", "starting_structure": "a calculated one from the Open Quantum Materials Database"}, "ground_state": {"method": "r²SCAN+rVV10", "program": "our DFT code", "energy_above_hull_meV_per_atom": 43, "magnetic_order": "none"}, "notes_on_the_results": {"notes": ["Part of Sn 5p lies far down, among the s bands, which pull its lower mark down to −12.7 eV, and can pull its centre too, which comes out at −4.47 eV, so neither is given as a value.", "The remaining notes are on the crystal's structure and ground state.", "In r²SCAN+rVV10, a gap as narrow as this crystal's is often half the real one, or less."]}, "run_times": {"this_property": ["Our DFT code, r²SCAN+rVV10 single point with density of states, 2 runs (8 atoms, 147 k-points, 845-point k-mesh for the density of states): 41 to 42 s each on 16 vCPUs (AMD EPYC).", "Of these, the runs added for the analysis of the shells (methods run: r²SCAN+rVV10) used 11 vCPU-minutes.", "Of these, the runs added for the analysis of the band edges (methods run: r²SCAN+rVV10) used 11 vCPU-minutes.", "A calculation may also rest on runs that weren't added for it."]}}